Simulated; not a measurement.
{"formula": "TlSrGaF6", "space_group": "P312", "property": "relaxed structure and formation energy", "method": {"name": "r²SCAN", "program": "our DFT code", "known_error": "On oxides and halides in our tests, it missed measured formation enthalpies by 0.07 eV per atom and volumes by 1% on average. Its competing phases and elements may have used any of our builds. Put on one zero, their energies agreed within 0.13 meV per atom in nine of ten, but about one magnetic run in fifty ended in another state."}, "notes": ["A learned potential took the relaxation's first steps, and DFT finished it. No distortion of lower symmetry was looked for, except any that an order of spins or orbitals brings, so the crystal may be unstable against one.", "The values with spin–orbit coupling rest on a further run, with no atom moved. All the others leave it out. In our tests on six compounds, our DFT code and VASP differed by 0.01 eV per atom on average in the coupling's effect on the formation energy.", "The hull is built from a list of measured and predicted phases of these elements, in the same method. Most of those were relaxed by a learned potential and then loosely by DFT, which in a few left the potential's cell as it was.", "Without spin–orbit coupling, which lowers free atoms of Tl, Pb, Bi and Po, the cohesive energy is too high.", "Our list of phases has no other structure of this formula, so none was compared.", "Without spin–orbit coupling, the gap in r²SCAN of a halide of Tl or Pb is typically about 10% too narrow.", "With spin–orbit coupling a gap in r²SCAN is usually too narrow, so it needn't be nearer the real one than the gap without."], "structure": {"cell": {"a": 5.923, "c": 5.522}, "sites": [["Tl", "1a", 0, 0, 0], ["Sr", "1d", "1/3", "2/3", 0.5], ["Ga", "1f", "2/3", "1/3", 0.5], ["F", "6l", 0.4066, 0.0626, 0.6945]], "relaxed_in": "r²SCAN", "before_relaxation": {"source": "a calculated one from the Alexandria database", "space_group": "P312", "cell": {"a": 6, "c": 5.613}, "sites": [["Tl", "1a", 0, 0, 0], ["Sr", "1d", "1/3", "2/3", 0.5], ["Ga", "1f", "2/3", "1/3", 0.5], ["F", "6l", 0.406, 0.0602, 0.6942]]}}, "values": {"formation_energy_eV_per_atom": -3.093, "energy_above_hull_meV_per_atom": 78, "cohesive_energy_eV_per_atom": 4.43, "band_gap_eV": 5.39, "gap_is_direct": false, "least_direct_gap_eV": 5.52, "density_g_per_cm3": 4.71, "volume_Å3_per_atom": 18.64, "magnetic_order": "none", "formation_energy_with_spin_orbit_eV_per_atom": -3.07, "band_gap_with_spin_orbit_eV": 5.17, "least_direct_gap_with_spin_orbit_eV": 5.3, "dimensions_of_bonding": 3, "is_polar": false, "nearest_neighbours_Å": {"Ga–F": 1.9, "Sr–F": 2.41, "Tl–F": 2.81}, "neighbours": {"Tl": "6 F at 2.81 Å [TlF₆ octahedron, angles 84 to 102°]", "Sr": "6 F at 2.41 Å", "Ga": "6 F at 1.90 Å [GaF₆ octahedron]", "F": "1 Ga at 1.90 Å, 1 Sr at 2.41 Å and 1 Tl at 2.81 Å"}, "shortest_distances_of_other_pairs_Å": {"Sr–Ga": 3.42}, "lowest_mixture_of_other_formulas": [{"formula": "TlGaF4", "space_group": "C2/c", "share_of_atoms": 0.667, "formation_energy_eV_per_atom": -2.636, "structure_is_by_analogy": true}, {"formula": "SrF2", "space_group": "Fm-3m", "share_of_atoms": 0.333, "formation_energy_eV_per_atom": -4.24, "structure_is_from": "the Materials Project"}], "energy_above_that_mixture_meV_per_atom": 78}, "notes_on_the_results": {"notes": ["Through its 6 F, Tl shares corners with 6 Sr and 6 Ga. Through its 6 F, Sr shares edges with 3 Ga, and corners with 6 Tl. Through its 6 F, Ga shares edges with 3 Sr, and corners with 6 Tl.", "The formation energy is relative to hcp Tl, fcc Sr (ferromagnetic in r²SCAN, unlike the real metal; the moments lower that metal by about 8 meV per Sr atom), α-Ga and F₂ molecules.", "No moments survive from a start with parallel spins.", "The band gap is indirect, from a point near k = (0.67, −0.33, 0.21) to A. The least direct gap lies at A. Here k is in the reciprocal axes of the conventional cell."]}, "run_times": {"relaxation_and_ground_state": ["The learned potential PET-MAD, first guess at the structure, which DFT may not use (9 atoms): 9 s on 4 vCPUs (AMD EPYC).", "Our DFT code, r²SCAN single point, 2 runs (9 atoms, 4×4×4 k-mesh): 4 s and 8 s (spin-polarised) on 4 vCPUs (AMD EPYC).", "Our DFT code, r²SCAN relaxation (9 atoms, 4×4×4 k-mesh, 6 steps): 19 s on 4 vCPUs (Intel Xeon).", "Our DFT code, r²SCAN relaxation (9 atoms, 7×7×7 k-mesh, 2 steps): 5 s on 16 vCPUs (Intel Xeon).", "Our DFT code, r²SCAN single point with band energies, 3 runs (9 atoms, 4×4×4 k-mesh): from 13 s (bands at 15 k-points) to 24 s (bands at 68 k-points) on 4 vCPUs (Intel Xeon), summing to 52 s.", "Our DFT code, r²SCAN+SOC single point with band energies (9 atoms, 4×4×4 k-mesh, bands at 9 k-points): 10 s on 4 vCPUs (AMD EPYC).", "Our DFT code, r²SCAN+SOC single point with band energies (9 atoms, 4×4×4 k-mesh, with a search for the band edges over many further k-points): 9 s on 16 vCPUs (Intel Xeon).", "Together these used 11 vCPU-minutes."]}}